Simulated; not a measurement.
{"material": "amorphous TiZrO₄ on Si", "family": "amorphous insulators on silicon, germanium and other cubic channels", "design": {"channel": "Si", "host": "Ti", "guest": "Zr", "share": 0.5, "nitrogen": 0}, "what": "one cell of amorphous TiZrO₄", "formula": "Ti17Zr17O68", "method": "Quenched from the melt with the learned potential PET-MAD, which also gave the vibrations, and relaxed with its cell in r²SCAN (our DFT code). The gap with vibrations is from one snapshot, so its difference from the gap at rest is noisy. A gap is at Γ. It passes over one filled level for every 20 anions, and up to as many empty ones that are spread over fewer than ten atoms. The optical permittivity is from r²SCAN in VASP.", "check_against_measurements": {"summary": "This method failed its check, against internal photoemission from one group on 12 channels and photoemission from seven groups on silicon. Between channels, a change in the insulator's conduction edge over the channel's valence edge was 0.68 eV off (root mean square), where 0.5 was allowed and predicting no change gives 0.70. A change of insulator was 0.69 eV off for electrons, against 0.64, and 0.87 for holes, against 0.92. Without silica, both were about twice as far off as predicting no change. Against internal photoemission, the conduction edges of insulators other than silica lay 0.5 eV too low on silicon, on average, and 0.5 eV too high on germanium. Barriers for holes were 0.7 eV too high on average, and Al₂O₃'s and HfO₂'s on silicon 0.9 to 2.3 eV too high. Nine of the alloy channels weren't compared, SiGe among them. The channel's gap, which the barrier for electrons subtracts, is unchecked, as are the density, the permittivity and the bonds.", "properties": {}}, "caveats": ["By our own rule, a cell is partly crystallised if its cations' strongest Bragg peak is over half a perfect crystal's. Glassy ones have 0.15 to 0.4 of it, and some lie between.", "The hybrid's gaps of these glasses can miss those of real films by about 2 eV either way. Silica's is 9.9 eV against a measured 8.9 (Afanas'ev and Stesmans, 2000)."], "quench_ps": 14.1, "partly_crystallised": false, "density_g_cm3": 4.428, "optical_permittivity_zz": 4.793, "gap_ev": {"r2scan": 3.566, "hse06": 4.782, "dielectric_dependent_pbe0": 5.147, "dielectric_dependent_pbe0_with_vibrations": 4.711}, "cations": {"Ti": {"anions_around": 5.588, "median_bond_angstrom": 1.933}, "Zr": {"anions_around": 6.412, "median_bond_angstrom": 2.129}}, "largest_force_left_ev_angstrom": 0.03, "structure_from_learned_potential": {"lattice_angstrom": [[10.881, 0.0, 0.0], [0.0, 10.881, 0.0], [0.0, 0.0, 10.881]], "sites_fractional": [["O", 0.297, 0.3959, 0.5575], ["O", 0.1512, 0.4203, 0.2744], ["O", 0.7409, 0.7492, 0.0744], ["O", 0.8736, 0.404, 0.3374], ["Zr", 0.4236, 0.3722, 0.7037], ["Zr", 0.2468, 0.5801, 0.223], ["O", 0.4064, 0.9936, 0.8006], ["Zr", 0.714, 0.1611, 0.1591], ["O", 0.4063, 0.3469, 0.3541], ["O", 0.9827, 0.7366, 0.0179], ["Ti", 0.9568, 0.0793, 0.3082], ["O", 0.0821, 0.9706, 0.3308], ["Zr", 0.9908, 0.3579, 0.2011], ["O", 0.1192, 0.9478, 0.7881], ["O", 0.6386, 0.3221, 0.1659], ["Ti", 0.8423, 0.5487, 0.4088], ["Ti", 0.4449, 0.5146, 0.438], ["Zr", 0.1602, 0.7983, 0.6462], ["O", 0.9894, 0.4702, 0.7933], ["Ti", 0.5223, 0.04, 0.6145], ["O", 0.2474, 0.3732, 0.7808], ["Zr", 0.0503, 0.1631, 0.9402], ["O", 0.2525, 0.1623, 0.9014], ["Ti", 0.4822, 0.3712, 0.2035], ["O", 0.998, 0.8446, 0.5484], ["O", 0.5515, 0.106, 0.2584], ["O", 0.9154, 0.0827, 0.474], ["O", 0.3866, 0.5301, 0.8625], ["O", 0.8328, 0.6198, 0.868], ["O", 0.4124, 0.1862, 0.6551], ["O", 0.3571, 0.4551, 0.1164], ["O", 0.9456, 0.5197, 0.0916], ["O", 0.1168, 0.7042, 0.2308], ["Ti", 0.8771, 0.7076, 0.1565], ["O", 0.1769, 0.5443, 0.9779], ["O", 0.9117, 0.829, 0.2612], ["O", 0.5329, 0.8653, 0.6457], ["O", 0.6511, 0.1046, 0.0003], ["O", 0.4337, 0.7499, 0.9552], ["O", 0.7663, 0.6249, 0.2779], ["Zr", 0.2839, 0.3583, 0.969], ["Zr", 0.9501, 0.2062, 0.6082], ["Ti", 0.7604, 0.0594, 0.8495], ["Ti", 0.4834, 0.8395, 0.8127], ["O", 0.5095, 0.5056, 0.5997], ["O", 0.7712, 0.0406, 0.295], ["O", 0.4572, 0.9982, 0.4525], ["Zr", 0.8337, 0.9258, 0.5685], ["O", 0.2044, 0.8061, 0.4466], ["Ti", 0.3973, 0.0896, 0.1977], ["Zr", 0.2593, 0.9863, 0.4256], ["O", 0.7778, 0.8005, 0.6954], ["O", 0.2868, 0.1479, 0.3148], ["O", 0.3183, 0.9333, 0.2411], ["O", 0.7071, 0.8349, 0.4632], ["O", 0.5855, 0.5652, 0.0552], ["O", 0.064, 0.0051, 0.0299], ["O", 0.5975, 0.6848, 0.7875], ["Zr", 0.6232, 0.7075, 0.5844], ["Ti", 0.2741, 0.6785, 0.8931], ["O", 0.1847, 0.1423, 0.5322], ["O", 0.6347, 0.8986, 0.8793], ["O", 0.4511, 0.3043, 0.8825], ["Ti", 0.3545, 0.8436, 0.1026], ["O", 0.1057, 0.3075, 0.0391], ["O", 0.8216, 0.3206, 0.6548], ["O", 0.0539, 0.3516, 0.5327], ["O", 0.6348, 0.4425, 0.8124], ["Ti", 0.7646, 0.7829, 0.87], ["Zr", 0.131, 0.4555, 0.6605], ["O", 0.901, 0.191, 0.1601], ["O", 0.0519, 0.2167, 0.3245], ["O", 0.9765, 0.6341, 0.4141], ["O", 0.3036, 0.58, 0.3925], ["O", 0.1062, 0.7124, 0.8279], ["O", 0.3951, 0.699, 0.1826], ["Zr", 0.2158, 0.2937, 0.4126], ["O", 0.6146, 0.1123, 0.7699], ["O", 0.8493, 0.0581, 0.7001], ["Ti", 0.0045, 0.5808, 0.9408], ["O", 0.3993, 0.228, 0.0972], ["Zr", 0.5942, 0.6759, 0.2099], ["O", 0.2758, 0.9469, 0.6107], ["O", 0.7677, 0.5692, 0.5714], ["O", 0.8735, 0.909, 0.8939], ["O", 0.8661, 0.1724, 0.9099], ["O", 0.2192, 0.8101, 0.0078], ["Zr", 0.2388, 0.0964, 0.7172], ["Ti", 0.0578, 0.8726, 0.9318], ["Zr", 0.4816, 0.1246, 0.9158], ["Ti", 0.0528, 0.787, 0.3642], ["O", 0.1575, 0.6191, 0.6094], ["Ti", 0.6185, 0.9679, 0.3649], ["O", 0.5402, 0.5081, 0.2867], ["O", 0.3275, 0.7515, 0.7509], ["O", 0.535, 0.6695, 0.4304], ["O", 0.4257, 0.9929, 0.049], ["O", 0.5778, 0.859, 0.2503], ["Ti", 0.5488, 0.5618, 0.8986], ["O", 0.6631, 0.0531, 0.5347], ["Zr", 0.798, 0.4801, 0.736], ["O", 0.0693, 0.1907, 0.7493]]}, "structure_after_r2scan": {"lattice_angstrom": [[10.751, 0.194, 0.176], [0.194, 11.156, 0.066], [0.176, 0.066, 10.801]], "sites_fractional": [["O", 0.2855, 0.3857, 0.5571], ["O", 0.1562, 0.4253, 0.2798], ["O", 0.7384, 0.7512, 0.0837], ["O", 0.8733, 0.4108, 0.3406], ["Zr", 0.4134, 0.3469, 0.6937], ["Zr", 0.2592, 0.5785, 0.2337], ["O", 0.3902, 0.9809, 0.8052], ["Zr", 0.7325, 0.1599, 0.1242], ["O", 0.4118, 0.3435, 0.3511], ["O", 0.9807, 0.7412, 0.0193], ["Ti", 0.9584, 0.093, 0.3086], ["O", 0.0759, 0.9762, 0.331], ["Zr", 0.9968, 0.3697, 0.2029], ["O", 0.1113, 0.9349, 0.7796], ["O", 0.6459, 0.3129, 0.1478], ["Ti", 0.8511, 0.5524, 0.4127], ["Ti", 0.4632, 0.5037, 0.4376], ["Zr", 0.1648, 0.7946, 0.6392], ["O", 0.9906, 0.4746, 0.8032], ["Ti", 0.516, 0.0357, 0.6058], ["O", 0.2417, 0.3827, 0.7865], ["Zr", 0.0349, 0.1722, 0.9608], ["O", 0.2508, 0.1595, 0.8994], ["Ti", 0.4911, 0.3693, 0.2017], ["O", 0.9982, 0.8466, 0.5436], ["O", 0.56, 0.1027, 0.2409], ["O", 0.9084, 0.0955, 0.4745], ["O", 0.3864, 0.5307, 0.8703], ["O", 0.8343, 0.6282, 0.8695], ["O", 0.3967, 0.17, 0.652], ["O", 0.3654, 0.4537, 0.1165], ["O", 0.947, 0.5317, 0.0997], ["O", 0.1409, 0.7149, 0.2299], ["Ti", 0.8775, 0.7058, 0.1598], ["O", 0.1782, 0.5504, 0.9865], ["O", 0.9173, 0.823, 0.2615], ["O", 0.5327, 0.8695, 0.6399], ["O", 0.6296, 0.0951, 0.9917], ["O", 0.4299, 0.7451, 0.9521], ["O", 0.7675, 0.6304, 0.2884], ["Zr", 0.2871, 0.3638, 0.9703], ["Zr", 0.9538, 0.2087, 0.6128], ["Ti", 0.7443, 0.0488, 0.8507], ["Ti", 0.4748, 0.834, 0.8072], ["O", 0.5221, 0.4473, 0.5879], ["O", 0.7862, 0.0497, 0.2724], ["O", 0.4578, 0.001, 0.4416], ["Zr", 0.8366, 0.9389, 0.5672], ["O", 0.2083, 0.8102, 0.4444], ["Ti", 0.3997, 0.0886, 0.1954], ["Zr", 0.2539, 0.9882, 0.4258], ["O", 0.7834, 0.8119, 0.696], ["O", 0.2897, 0.1477, 0.3221], ["O", 0.3125, 0.9376, 0.2424], ["O", 0.722, 0.8429, 0.4604], ["O", 0.5885, 0.578, 0.0561], ["O", 0.0598, 0.0074, 0.0246], ["O", 0.5974, 0.6829, 0.7737], ["Zr", 0.6427, 0.7241, 0.5784], ["Ti", 0.2734, 0.675, 0.8947], ["O", 0.1647, 0.1408, 0.5423], ["O", 0.6262, 0.8907, 0.8774], ["O", 0.4492, 0.2972, 0.8734], ["Ti", 0.3431, 0.8442, 0.1064], ["O", 0.1096, 0.3174, 0.0389], ["O", 0.8285, 0.3259, 0.6718], ["O", 0.0473, 0.3572, 0.5379], ["O", 0.647, 0.4493, 0.8377], ["Ti", 0.7646, 0.7853, 0.8688], ["Zr", 0.1286, 0.4599, 0.6593], ["O", 0.9208, 0.2072, 0.1475], ["O", 0.053, 0.2268, 0.3258], ["O", 0.9882, 0.6333, 0.4042], ["O", 0.3168, 0.5748, 0.4011], ["O", 0.1053, 0.7071, 0.8302], ["O", 0.3991, 0.7046, 0.1862], ["Zr", 0.2118, 0.2929, 0.4137], ["O", 0.5996, 0.0968, 0.7618], ["O", 0.8447, 0.0643, 0.7048], ["Ti", 0.0085, 0.588, 0.94], ["O", 0.3936, 0.2236, 0.0947], ["Zr", 0.5966, 0.678, 0.2122], ["O", 0.278, 0.9452, 0.6069], ["O", 0.7781, 0.5757, 0.5769], ["O", 0.866, 0.9097, 0.8985], ["O", 0.8429, 0.1545, 0.9391], ["O", 0.2146, 0.8139, 0.0024], ["Zr", 0.2229, 0.083, 0.724], ["Ti", 0.0537, 0.8738, 0.9327], ["Zr", 0.4595, 0.117, 0.9104], ["Ti", 0.0543, 0.7881, 0.3614], ["O", 0.152, 0.6204, 0.6069], ["Ti", 0.622, 0.9782, 0.3533], ["O", 0.5511, 0.5019, 0.2813], ["O", 0.3287, 0.7462, 0.7461], ["O", 0.5472, 0.6533, 0.4453], ["O", 0.4171, 0.9873, 0.0501], ["O", 0.5821, 0.8574, 0.2606], ["Ti", 0.5476, 0.5708, 0.9005], ["O", 0.6608, 0.0529, 0.5221], ["Zr", 0.7994, 0.4853, 0.7441], ["O", 0.0535, 0.1841, 0.7688]]}, "run_times": ["r²SCAN and HSE06 on the channel's crystal in our DFT code (8 atoms): 26 s on 16 vCPUs (Intel Xeon).", "melt, quench and vibrations of the glass with PET-MAD, 6 runs (102 atoms): 2,194 to 2,391 s each on 4 vCPUs (AMD EPYC).", "r²SCAN relaxation of the glass in our DFT code, 6 runs (102 atoms): 197 to 499 s each on 16 vCPUs (AMD EPYC, Intel Xeon).", "levels of the glass in our DFT code, once with HSE06 and twice with dielectric-dependent PBE0, 6 runs (102 atoms): 235 to 351 s each on 16 vCPUs (AMD EPYC, Intel Xeon).", "melt and quench of the insulator on the channel with PET-MAD, 10 runs (218 atoms): 536 to 1,252 s each on 16 vCPUs (AMD EPYC, Intel Xeon).", "r²SCAN relaxation of the stack in our DFT code, 10 runs (218 atoms): 169 to 551 s each on 16 vCPUs (AMD EPYC, Intel Xeon)."]}